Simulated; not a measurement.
{"formula": "LuCo2", "space_group": "Fd-3m", "property": "electric field gradients and quadrupole couplings", "method": {"name": "r²SCAN", "program": "our DFT code", "known_error": "In our tests on 74 crystals, none a known magnet or with a U, 83 quadrupole couplings lay typically 10% from the measured ones, but small ones can be far off, and in four salts with nearly degenerate d orbitals Fe's Mössbauer splittings were mostly 1.6 to 3 times too large."}, "notes": ["The gradients are for atoms at rest. Vzz is the tensor's principal value of largest size. A coupling is the size of eQVzz/h, for the isotope's tabulated quadrupole moment Q (Stone, IAEA, INDC(NDS)-0833, 2021).", "Spin–orbit coupling is left out, which can move the gradients at and beside Lu. In our tests it moved some heavy elements' by next to nothing, and Bi's in Bi₂Se₃ by over half.", "The gradients are those of the magnetic state, whose order, uneven filling of the orbitals or slight distortion can give a site a gradient or an asymmetry that the structure's symmetry forbids. Where it makes a site's atoms differ, the largest is given. An NQR line leaves out the hyperfine field of that order, which would split it.", "The remaining notes are on the crystal's structure and ground state.", "r²SCAN can give a metal moments that are too large, or that the real one lacks, and can choose the wrong order."], "structure": {"origin_choice": 2, "cell": {"a": 7.053}, "sites": [["Lu", "8a", 0.125, 0.125, 0.125], ["Co", "16d", 0.5, 0.5, 0.5]], "relaxed_in": "r²SCAN", "starting_structure": "a measured one from the Crystallography Open Database"}, "values": {"sites": {"Lu": {"Vzz_1e21_V_per_m2": 0.0}, "Co": {"Vzz_1e21_V_per_m2": -3.24, "asymmetry": 0.0, "Vzz_axis": "along ⟨111⟩", "isotope": "59Co", "quadrupole_coupling_size_MHz": 32.9, "highest_NQR_line_MHz": 7.06}}}, "ground_state": {"method": "r²SCAN", "program": "our DFT code", "energy_above_hull_meV_per_atom": 0, "magnetic_order": "ferromagnetic"}, "repeats": [{"of": "a calculation of field gradients", "report": ["Electric field gradients at Co, by VASP in r²SCAN, for the crystal at rest. Vzz is the tensor's principal value of largest size, in 10²¹ V/m², and η its asymmetry. C_Q is the size of eQVzz/h, for ⁵⁹Co, which has spin 7/2 and Q = +420 mb. Every atom is held where it was in our DFT code's calculation of the field gradients.", "Co: Vzz = −3.19 along ⟨111⟩ and η = 0, so ⁵⁹Co has C_Q = 32.4 MHz and its highest NQR line at 6.95 MHz.", "Among this site's atoms, Vzz lies along 4 different directions.", "Vzz at other sites: Lu 0 by symmetry.", "Spin–orbit coupling is left out, which can move the gradients at and beside Lu.", "In our tests in r²SCAN, gradients of over 10²¹ V/m² differed between the two codes by 2.5% in the median, and by 14% or more at one site in ten.", "The number of sites follows from the structure, which the repeat holds, so it isn't checked."]}], "notes_on_the_results": {"notes": ["Among the atoms of Co, Vzz lies along 4 different directions.", "By Löwdin's projections, Co's d orbitals hold 7.80 electrons, and dxy + dx²−y² − (dxz + dyz)/2 − dz² is +0.07, with z along the axis of Vzz. These counts move charge from anions to cations, so they compare only between sites with like neighbours, and to about 0.03 electron. A positive imbalance makes Vzz more positive, but uneven p orbitals, which aren't counted, often outweigh it."]}, "run_times": {"this_property": ["Our DFT code, r²SCAN single point with electric field gradients (6 atoms, 17×17×17 k-mesh, spin-polarised): 28 s on 16 vCPUs (AMD EPYC).", "Our DFT code, r²SCAN single point with electric field gradients (6 atoms, 13×13×13 k-mesh, spin-polarised): 52 s on 4 vCPUs (AMD EPYC).", "Our DFT code, r²SCAN single point (6 atoms, 1,024 k-points, spin-polarised): 34 s on 4 vCPUs (AMD EPYC).", "Together these used 13 vCPU-minutes."]}}